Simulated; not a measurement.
{"formula": "YbAm2NbO6", "space_group": "P2_1/c", "property": "Bader charges", "method": {"name": "r²SCAN, with Bader's analysis of the density", "program": "our DFT code", "known_error": "In our tests on over 100 crystals, our DFT code's and VASP's mean charges of an element differed by 0.01 e in the median, and by about 0.3 e at most, in perchlorates, where our DFT code's match a calculation with all the electrons."}, "notes": ["A Bader charge is not an oxidation state: in a salt it's usually smaller, and in an alloy it also counts how the atoms share the space.", "Our own script averages the atoms' charges, and gives any maximum of the density on a bond between two like atoms of a non-metal or metalloid to those atoms.", "The values leave out spin–orbit coupling.", "The remaining notes are on the crystal's structure and ground state.", "One compound that might be among its lowest competing phases, Yb₅Am₁₁O₂₄ (structure by analogy, space group P1, with 40 atoms in its primitive cell), went uncalculated, so the energy above the hull may be too low.", "Nearly all the compounds of Am from which the hull is built are copies of like elements' compounds, so a missing competing phase is likelier than usual.", "r²SCAN binds trivalent Yb too weakly, by about 0.6 eV for each Yb atom beyond its usual error, and divalent YbCl₂ by 0.4, in our tests against measurement. It also puts Yb's filled 4f levels too high, which narrows the gap of a compound of divalent Yb or closes it.", "A partly filled 5f shell has several states in r²SCAN, and a calculation can end in one that is up to 0.1 eV per atom above the lowest, with another gap and another ranking of the magnetic orders. In our tests against measurement, r²SCAN bound trivalent americium too weakly, by about 0.8 eV for each Am atom, and tetravalent by 0.4. So it can make americium divalent where it really isn't.", "The ground state's moments on americium are the spins alone, without the orbital moments that spin–orbit coupling brings. In trivalent americium, the usual kind, the orbital moment cancels the spin, so americium may really have no moment.", "r²SCAN puts the filled 5f levels of americium too high and the empty ones too low, so the real gap may be much wider than r²SCAN's, as it was by 1.5 to 2 eV in our tests of three dioxides.", "r²SCAN can choose the wrong magnetic order, or give one to a crystal that really has none."], "values": {"mean_charges_e": {"Yb": 1.88, "Am": 1.75, "Nb": 2.75, "O": -1.35}, "mean_basin_volumes_Å3": {"Yb": 12.5, "Am": 19.1, "Nb": 9.1, "O": 13.0}}, "structure": {"cell": {"a": 5.722, "b": 5.901, "c": 9.962, "beta": 124.86}, "sites": [["Yb", "2a", 0, 0, 0], ["Am", "4e", 0.2655, 0.0536, 0.7482], ["Nb", "2d", 0.5, 0, 0.5], ["O", "4e", 0.1607, 0.0345, 0.266], ["O", "4e", 0.2723, 0.6915, 0.0531], ["O", "4e", 0.3731, 0.2205, 0.0597]], "relaxed_in": "r²SCAN", "starting_structure": "a guess, made by putting other elements into another crystal's structure, with its cell estimated from like compounds, by learned potentials and a fit to DFT's volumes"}, "ground_state": {"method": "r²SCAN", "program": "our DFT code", "energy_above_hull_meV_per_atom": 0, "magnetic_order": "antiferromagnetic"}, "run_times": {"this_property": ["Our DFT code, r²SCAN single point with Bader charges, with its SCF unconverged (40 atoms, 168 k-points, spin-polarised): 22 min on 16 vCPUs (Intel Xeon).", "Our DFT code, r²SCAN single point with Bader charges (40 atoms, 168 k-points, spin-polarised): 46 min on 32 vCPUs (Intel Xeon).", "Together these used 30 vCPU-hours."]}}